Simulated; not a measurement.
{"formula": "C5H9Al3FN2O12P3", "space_group": "P-1", "property": "electric field gradients and quadrupole couplings", "method": {"name": "r²SCAN+rVV10", "program": "dft", "known_error": "In our tests on 74 crystals, 83 quadrupole couplings of various elements lay typically 10% from the measured ones, and within 25% four times in five, though small ones can be far off."}, "notes": ["The gradients are for atoms at rest. Vzz is the tensor's principal value of largest size. A coupling is the size of eQVzz/h, for the isotope's tabulated quadrupole moment Q (Stone, IAEA, INDC(NDS)-0833, 2021). A site's number counts its element's sites in the structure's order.", "Our tests had no ²H, and no ¹⁴N in a molecule. Where water or a CH₃, NH₃ or NH₄ group turns, a measured coupling is an average, and can be far smaller.", "The remaining notes are on the crystal's structure and ground state.", "The gap in r²SCAN+rVV10 is typically 20 to 30% too narrow, by our tests."], "structure": {"cell": {"a": 9.012, "b": 9.198, "c": 9.282, "alpha": 75.03, "beta": 87.31, "gamma": 90.09}, "sites": [["N", "2i", 0.1117, 0.0548, 0.2994], ["N", "2i", 0.1201, 0.2034, 0.4454], ["H", "2i", 0.0383, 0.6755, 0.4645], ["H", "2i", 0.0659, 0.7919, 0.6943], ["H", "2i", 0.0619, 0.0185, 0.8071], ["H", "2i", 0.0973, 0.8637, 0.2213], ["H", "2i", 0.1059, 0.0361, 0.0804], ["H", "2i", 0.123, 0.4298, 0.4481], ["H", "2i", 0.134, 0.2982, 0.6247], ["H", "2i", 0.3204, 0.9459, 0.3498], ["H", "2i", 0.3278, 0.1321, 0.543], ["Al", "2i", 0.1613, 0.6202, 0.0742], ["Al", "2i", 0.3886, 0.6146, 0.6562], ["Al", "2i", 0.4318, 0.1327, 0.913], ["C", "2i", 0.0392, 0.1623, 0.3452], ["C", "2i", 0.059, 0.979, 0.1908], ["C", "2i", 0.0819, 0.3219, 0.5179], ["C", "2i", 0.2429, 0.0275, 0.3712], ["C", "2i", 0.2481, 0.1207, 0.4634], ["P", "2i", 0.1899, 0.3799, 0.9092], ["P", "2i", 0.3572, 0.8326, 0.8505], ["P", "2i", 0.3802, 0.6248, 0.3273], ["O", "2i", 0.0255, 0.3696, 0.8765], ["O", "2i", 0.2014, 0.4428, 0.047], ["O", "2i", 0.2011, 0.7633, 0.9124], ["O", "2i", 0.2455, 0.6445, 0.2304], ["O", "2i", 0.2632, 0.4916, 0.7729], ["O", "2i", 0.2557, 0.2256, 0.9342], ["O", "2i", 0.32, 0.6475, 0.4778], ["O", "2i", 0.3478, 0.0032, 0.8105], ["O", "2i", 0.3913, 0.7845, 0.7044], ["O", "2i", 0.4347, 0.4619, 0.3505], ["O", "2i", 0.4699, 0.7659, 0.966], ["O", "2i", 0.5044, 0.7364, 0.2642], ["F", "2i", 0.3927, 0.9795, 0.0858]], "relaxed_in": "r²SCAN+rVV10", "starting_structure": "a measured one from the Crystallography Open Database"}, "values": {"sites": {"N1": {"Vzz_1e21_V_per_m2": -3.8, "asymmetry": 0.08, "isotope": "14N", "quadrupole_coupling_size_MHz": 1.88, "highest_NQR_line_MHz": 1.45}, "N2": {"Vzz_1e21_V_per_m2": -4.23, "asymmetry": 0.07, "isotope": "14N", "quadrupole_coupling_size_MHz": 2.09, "highest_NQR_line_MHz": 1.6}, "H1": {"Vzz_1e21_V_per_m2": 2.68, "asymmetry": 0.09, "isotope": "2H", "quadrupole_coupling_size_MHz": 0.185, "highest_NQR_line_MHz": 0.143}, "H2": {"Vzz_1e21_V_per_m2": 2.81, "asymmetry": 0.11, "isotope": "2H", "quadrupole_coupling_size_MHz": 0.194, "highest_NQR_line_MHz": 0.151}, "H3": {"Vzz_1e21_V_per_m2": 2.66, "asymmetry": 0.1, "isotope": "2H", "quadrupole_coupling_size_MHz": 0.184, "highest_NQR_line_MHz": 0.143}, "H4": {"Vzz_1e21_V_per_m2": 2.75, "asymmetry": 0.1, "isotope": "2H", "quadrupole_coupling_size_MHz": 0.19, "highest_NQR_line_MHz": 0.147}, "H5": {"Vzz_1e21_V_per_m2": 2.67, "asymmetry": 0.08, "isotope": "2H", "quadrupole_coupling_size_MHz": 0.184, "highest_NQR_line_MHz": 0.142}, "H6": {"Vzz_1e21_V_per_m2": 2.74, "asymmetry": 0.08, "isotope": "2H", "quadrupole_coupling_size_MHz": 0.189, "highest_NQR_line_MHz": 0.146}, "H7": {"Vzz_1e21_V_per_m2": 2.75, "asymmetry": 0.09, "isotope": "2H", "quadrupole_coupling_size_MHz": 0.19, "highest_NQR_line_MHz": 0.147}, "H8": {"Vzz_1e21_V_per_m2": 2.92, "asymmetry": 0.11, "isotope": "2H", "quadrupole_coupling_size_MHz": 0.202, "highest_NQR_line_MHz": 0.157}, "H9": {"Vzz_1e21_V_per_m2": 2.84, "asymmetry": 0.11, "isotope": "2H", "quadrupole_coupling_size_MHz": 0.196, "highest_NQR_line_MHz": 0.152}, "Al1": {"Vzz_1e21_V_per_m2": 0.55, "asymmetry": 0.56, "Vzz_axis": "at 25° to its shortest bond (to O)", "isotope": "27Al", "quadrupole_coupling_size_MHz": 1.96, "highest_NQR_line_MHz": 0.559}, "Al2": {"Vzz_1e21_V_per_m2": -1.19, "asymmetry": 0.22, "Vzz_axis": "at 84° to its shortest bond (to O)", "isotope": "27Al", "quadrupole_coupling_size_MHz": 4.21, "highest_NQR_line_MHz": 1.25}, "Al3": {"Vzz_1e21_V_per_m2": -0.55, "asymmetry": 0.23, "Vzz_axis": "towards a neighbouring O", "isotope": "27Al", "quadrupole_coupling_size_MHz": 1.97, "highest_NQR_line_MHz": 0.584}, "C1": {"Vzz_1e21_V_per_m2": -1.64, "asymmetry": 0.53}, "C2": {"Vzz_1e21_V_per_m2": 4.44, "asymmetry": 0.04}, "C3": {"Vzz_1e21_V_per_m2": 4.08, "asymmetry": 0.03}, "C4": {"Vzz_1e21_V_per_m2": -2.71, "asymmetry": 0.4}, "C5": {"Vzz_1e21_V_per_m2": -2.74, "asymmetry": 0.41}, "P1": {"Vzz_1e21_V_per_m2": -2.44, "asymmetry": 0.15}, "P2": {"Vzz_1e21_V_per_m2": 2.27, "asymmetry": 0.67}, "P3": {"Vzz_1e21_V_per_m2": -1.58, "asymmetry": 0.23}, "O1": {"Vzz_1e21_V_per_m2": 10.3, "asymmetry": 0.09, "isotope": "17O", "quadrupole_coupling_size_MHz": 6.36, "highest_NQR_line_MHz": 1.91}, "O2": {"Vzz_1e21_V_per_m2": 9.76, "asymmetry": 0.24, "isotope": "17O", "quadrupole_coupling_size_MHz": 6.04, "highest_NQR_line_MHz": 1.79}, "O3": {"Vzz_1e21_V_per_m2": 9.4, "asymmetry": 0.26, "isotope": "17O", "quadrupole_coupling_size_MHz": 5.82, "highest_NQR_line_MHz": 1.72}, "O4": {"Vzz_1e21_V_per_m2": 10.2, "asymmetry": 0.08, "isotope": "17O", "quadrupole_coupling_size_MHz": 6.33, "highest_NQR_line_MHz": 1.89}, "O5": {"Vzz_1e21_V_per_m2": 10.7, "asymmetry": 0.09, "isotope": "17O", "quadrupole_coupling_size_MHz": 6.59, "highest_NQR_line_MHz": 1.98}, "O6": {"Vzz_1e21_V_per_m2": 10.0, "asymmetry": 0.18, "isotope": "17O", "quadrupole_coupling_size_MHz": 6.2, "highest_NQR_line_MHz": 1.85}, "O7": {"Vzz_1e21_V_per_m2": 9.8, "asymmetry": 0.24, "isotope": "17O", "quadrupole_coupling_size_MHz": 6.06, "highest_NQR_line_MHz": 1.8}, "O8": {"Vzz_1e21_V_per_m2": 9.66, "asymmetry": 0.3, "isotope": "17O", "quadrupole_coupling_size_MHz": 5.98, "highest_NQR_line_MHz": 1.76}, "O9": {"Vzz_1e21_V_per_m2": 9.89, "asymmetry": 0.2, "isotope": "17O", "quadrupole_coupling_size_MHz": 6.12, "highest_NQR_line_MHz": 1.82}, "O10": {"Vzz_1e21_V_per_m2": 9.75, "asymmetry": 0.15, "isotope": "17O", "quadrupole_coupling_size_MHz": 6.03, "highest_NQR_line_MHz": 1.8}, "O11": {"Vzz_1e21_V_per_m2": 9.56, "asymmetry": 0.33, "isotope": "17O", "quadrupole_coupling_size_MHz": 5.92, "highest_NQR_line_MHz": 1.74}, "O12": {"Vzz_1e21_V_per_m2": 9.71, "asymmetry": 0.22, "isotope": "17O", "quadrupole_coupling_size_MHz": 6.01, "highest_NQR_line_MHz": 1.79}, "F": {"Vzz_1e21_V_per_m2": -7.06, "asymmetry": 0.51}}}, "ground_state": {"method": "r²SCAN+rVV10", "program": "dft", "energy_above_hull_meV_per_atom": 91, "magnetic_order": "none"}, "notes_on_the_results": {"notes": ["By Löwdin's projections, Al1's p orbital along the axis of Vzz holds 0.36 electrons, and the two across it 0.38 each on average; Al2's p orbital along the axis of Vzz holds 0.37 electrons, and the two across it 0.37 each on average; Al3's p orbital along the axis of Vzz holds 0.41 electrons, and the two across it 0.38 each on average. These counts move charge from anions to cations, so they compare only between sites with like neighbours, and to about 0.03 electron. In our tests an imbalance of under 0.2 electron followed the gradient poorly."]}, "run_times": {"this_property": ["r²SCAN+rVV10 single point with electric field gradients (70 atoms, 60 k-points): 35 s on 16 vCPUs (AMD EPYC).", "r²SCAN+rVV10 single point (70 atoms, 60 k-points): 48 s on 16 vCPUs (AMD EPYC).", "Together these used 22 vCPU-minutes."]}}